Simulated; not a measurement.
{"formula": "Sr3Au4Sn4", "space_group": "Immm", "property": "Mössbauer parameters", "of": {"nucleus": "197Au"}, "method": {"name": "r²SCAN", "program": "dft", "known_error": "Those of linear gold(I) were 11 to 38% too small, and those of square-planar gold(III) up to 1.9 mm/s off, most of all where the measured one is near zero."}, "notes": ["Spin–orbit coupling is left out, which can move the gradients at and beside Au and Sn. In our tests it moved some heavy elements' by next to nothing, and Bi's in Bi₂Se₃ by over half.", "The line was fitted to shifts from −1.47 to +2.45 mm/s, so one outside that range may be further off."], "values": {"sites": {"Au1": {"isomer_shift_mm_per_s": null, "quadrupole_splitting_mm_per_s": 4.54, "Vzz_1e21_V_per_m2": 42.7, "asymmetry": 0.07, "Vzz_axis": "along a"}, "Au2": {"isomer_shift_mm_per_s": null, "quadrupole_splitting_mm_per_s": -1.16, "Vzz_1e21_V_per_m2": -10.9, "asymmetry": 0.13, "Vzz_axis": "along c (towards a neighbouring Sn)"}}}, "structure": {"cell": {"a": 4.366, "b": 4.711, "c": 28.678}, "sites": [["Sr", "2a", 0, 0, 0], ["Sr", "4j", 0.5, 0, 0.355], ["Au", "4i", 0, 0, 0.4518], ["Au", "4j", 0.5, 0, 0.1895], ["Sn", "4i", 0, 0, 0.2531], ["Sn", "4j", 0.5, 0, 0.095]], "relaxed_in": "r²SCAN", "starting_structure": "a calculated one from the Alexandria database"}, "ground_state": {"method": "r²SCAN", "program": "dft", "energy_above_hull_meV_per_atom": 46, "magnetic_order": "none"}, "notes_on_the_results": {"notes": ["The parameters are for atoms at rest. Velocities are for the γ ray of 77.3 keV. The splitting has the sign of eQVzz, for the ground level's tabulated quadrupole moment Q of +547 mb (Stone, IAEA, INDC(NDS)-0833, 2021). A site's number counts its element's sites in the structure's order.", "At Au1 the isomer shift comes out as +4.06 mm/s.", "At Au2 the isomer shift comes out as +3.55 mm/s.", "By Löwdin's projections in the DFT code, Au1's d orbitals hold 9.68 electrons, and dxy + dx²−y² − (dxz + dyz)/2 − dz² is −0.06, with z along the axis of Vzz; Au2's d orbitals hold 9.63 electrons, and dxy + dx²−y² − (dxz + dyz)/2 − dz² is +0.01, with z along the axis of Vzz. These counts move charge from anions to cations, so they compare only between sites with like neighbours, and to about 0.03 electron. A positive imbalance makes Vzz more positive, but uneven p orbitals, which aren't counted, often outweigh it.", "The isomer shift is against a source in Pt, from the density at the nucleus by a straight line that is fitted to the measured shifts of 12 sites. It misses those by nearly a fifth of their range, so the shift isn't given as a value."]}, "run_times": {"this_property": ["r²SCAN single point with electric field gradients (11 atoms, 675 k-points): 3.0 min on 4 vCPUs (Intel Xeon).", "r²SCAN single point with electric field gradients on a coarser k-mesh as a check (11 atoms, 288 k-points): 54 s on 4 vCPUs (Intel Xeon).", "r²SCAN single point (11 atoms, 288 k-points): 58 s on 4 vCPUs (AMD EPYC).", "Together these used 20 vCPU-minutes."]}}